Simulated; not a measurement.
{"material": "amorphous SiO₂/largely crystalline HfO₂ with an oxide layer of 75% Ca and 25% In", "family": "dipole layers between amorphous silica and largely crystalline hafnia", "design": {"dopant": "In", "codopant": "Ca", "share": 75}, "added_cations_1e14_per_cm2": {"Ca": 5.44, "In": 1.81}, "method": "Learned potentials made this structure. NEP89 quenched the two films, and PET-MAD relaxed them, and then, with every mass set to 25 u, melted the middle of the stack at 5000 K, held it at 3200 K for 4.5 ps, cooled it to 1400 K in 9 ps and then to 100 K, and relaxed it. r²SCAN in our DFT code at 500 eV (PAW, Γ point, dipole correction) then relaxed it for up to 12 steps, towards 0.12 eV/Å. Atoms tagged 0 stayed where the potentials put them, and those tagged 2 moved as one body. The undoped stacks' and crystalline oxides' values were calculated beforehand in our DFT code, with the same PAW files. A threshold shift is the vacuum step of a blank, which is the same stack with a layer of HfO₂, less this stack's.", "check_against_measurements": {"summary": "This method missed its check against measured shifts twice. At first, against the stack with no layer, only three of La, Al, Y, Mg and Sc had the right sign, where four were asked. The blank was brought in after that, and Ti, Ta, Sr and three lanthanides were tried, the last with Y standing in for them in the melt. Differences between layers were then 0.32 V off (root mean square), where 0.25 was allowed and predicting no change gives 0.44. Against the blank, ten of the 11 shifts were too negative, and two of the three measured as positive weren't reproduced. The most negative shift was about twice the largest reported for it, and for the four new elements with negative measured shifts, differences were no better than predicting none. So the check supports a large change's direction, and not its size. Most measured doses are unknown, and two values are inferred from abstracts. The other elements, and the gap, thickness and energy, are unchecked.", "properties": {"threshold shift": {"bar": "missed, with differences between layers 0.32 V off, where 0.25 was allowed and predicting no change gives 0.44, and two of three measured positive shifts not reproduced", "least_change_taken_as_resolved": "0.75 V"}}}, "limits": "There is no silicon channel, gate metal or fixed charge, and the layer was put at the interface by hand. The potentials have no explicit long-range electrostatics. PET-MAD's energies favour large dipoles more than r²SCAN's do, so it probably exaggerates differences between layers. The slab's free faces can set its gap. The melt's height is fixed by an assumed volume for each oxide, which the added thickness mostly repeats.", "zero_of_the_shifts": "The blank only adds HfO₂ to HfO₂, which should shift nothing, yet its vacuum step lies 0.26 ± 0.05 V from that of the stack with no layer, for an unknown cause. So the zero of these shifts is unsure by about that much, and those from the blank were mostly more negative than the measured ones.", "cells": 127, "threshold_shift_V": {"mean": -0.703, "standard_error": 0.071}, "added_thickness_angstrom": {"mean": 2.115, "standard_error": 0.021}, "slab_gap_r2SCAN_plus_HSE06_opening_eV": {"mean": 4.506, "standard_error": 0.045}, "energy_per_cation_from_crystalline_oxide_eV": {"mean": -0.408, "standard_error": 0.031}, "single_cells_shifts_V": [-0.02, -1.67, -0.71, -0.7, -0.81, -0.27, 0.24, -1.84, 0.21, -0.66, -0.18, -1.35, -2.08, -0.75, -0.04, -0.97, -1.1, -0.36, 0.73, -0.72, -0.67, -1.37, -0.04, -0.52, -0.28, -0.18, -0.44, -1.53, 0.33, -1.24, 0.69, -1.97, -1.44, -0.91, 0.44, -0.93, -1.07, -2.15, -0.99, -0.31, 0.09, 0.04, -0.92, 0.01, -1.82, -1.31, 1.59, -1.06, 0.0, -1.13, -1.82, 0.6, -0.65, -0.41, -0.08, -0.36, -1.58, 1.09, -1.35, -0.51, 0.11, -2.32, -0.49, -0.91, -0.77, -0.9, -0.21, -0.54, -2.57, -1.01, -0.82, 0.8, 0.55, -1.49, -1.71, -1.18, -0.13, -1.1, -1.31, -0.99, -1.51, -0.59, -1.09, -0.01, -1.18, -0.56, -0.7, -0.26, 0.68, -1.47, -1.76, -0.01, -1.08, 0.46, -0.35, -0.94, -0.61, -1.65, -1.45, -2.34, -1.18, -0.86, 0.26, 0.09, -1.66, -1.12, -1.07, -1.46, -0.07, -1.16, -1.64, -0.25, -0.57, 0.66, -0.11, 0.31, -0.88, -0.3, -1.72, -1.3, -1.73, 0.15, -0.54, -1.02, -2.04, 0.05, 0.48], "report": "Means over 127 cells, each ± its standard error. Learned potentials melted, quenched and relaxed them, and r²SCAN relaxed their middles further.\nLeft out: 1 because an atom of the melt reached an outer face.\nThreshold shift from the blank: −0.70 ± 0.07 V. Single cells scatter by 0.80 V, with quartiles of −1.27, −0.72 and −0.10 V.\nThat is a dipole of −0.26 ± 0.03 D for each added cation, counted positive where the hafnia's side is positive.\nFrom the stack with no layer, the shift would be −0.44 ± 0.08 V. The check against measurements didn't settle which zero is better.\nFormal ionic charges on the same atoms, with no electronic screening, would give −1.06 ± 0.29 V from the blank.\nIn 4 of the cells, HSE06 at fixed atoms moves the shift by −0.02 ± 0.02 V. That isn't included.\nNo measured shift was compared for Ca.\nNo measured shift was compared for In.\nCa: effective coordination number 4.8, with Ca–O bonds of 2.34 Å. Of its oxygens, 55% also bind Si and 56% Hf. Its depths have a standard deviation of 2.1 Å.\nIn: effective coordination number 4.6, with In–O bonds of 2.12 Å. Of its oxygens, 43% also bind Si and 59% Hf. Its depths have a standard deviation of 1.8 Å.\nAgainst the stack with no layer, Si–O–Si bridges change by −2.4 ± 0.2 a cell, and oxygens on just one Si by +5.0 ± 0.4. Against the blank, whose HfO₂ itself opens about two bridges, they change by −0.4 ± 0.2 and +0.9 ± 0.4.\nThickness added to the stack with no layer: +2.11 ± 0.02 Å. The melt was held 2.17 Å taller, by an assumed 29.9 Å³ for each added cation with its oxygen, so this thickness mostly repeats an input.\nGap of the whole slab: 4.51 ± 0.05 eV, against 5.09 in the blank. It is r²SCAN's mean of 3.44 eV, plus the 1.07 eV that HSE06 adds in 4 of the cells.\nIn r²SCAN the highest filled state lies 95% on O, with 25% in the two unmelted outer layers. In r²SCAN the lowest empty state lies 55% on O, 23% on In, 12% on Hf, 5% on Si, with 15% in the two unmelted outer layers. A state's shares are as our DFT code divides it among the atoms, and another division would give other shares.\nEnergy to take in a cation from CaO (space group 225, relaxed in r²SCAN in VASP) and In₂O₃ (space group 206, relaxed in r²SCAN in VASP): −0.41 ± 0.03 eV. It includes what the fast quench leaves in the glass.\nr²SCAN's root mean square force on the melted atoms was 0.20 eV/Å before it relaxed them. The largest force left in a cell has a median of 0.10 eV/Å, and is at most 3.13.", "run_times": ["melt and quench of 2 cells with the learned potential PET-MAD, 64 runs (161 atoms): 2,178 to 7,550 s each on 4 vCPUs (AMD EPYC, Intel Xeon).", "r²SCAN relaxation in our DFT code, 127 runs (161 atoms): 115 to 838 s each on 16 vCPUs (AMD EPYC, Intel Xeon).", "HSE06 single point in our DFT code, 4 runs (161 atoms): 594 to 730 s each on 16 vCPUs (AMD EPYC)."]}